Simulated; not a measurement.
{"formula": "ZrO2", "space_group": "Pca2_1", "property": "point defect", "of": {"defect": "Au on Zr's site"}, "method": {"name": "HSE06 supercell at one k-point, with the atoms relaxed from where r²SCAN left them after a search in PBEsol, and corrected for its size, with r²SCAN's changes of energy in a larger supercell of 192 atoms", "program": "VASP 6.6.1, with our DFT code for the band gap and the permittivities, and pydefect 0.10.1 for the correction", "known_error": "Twelve levels of V to Ni in five semiconductors, none an oxide or halide, lay 0.2 eV too near the valence band on average and up to 0.75; those tests had no larger supercell, no relaxation in the hybrid and no 4d or 5d guest. This method failed a later check on impurities of many sorts, though it would have passed without the cases in Ge. It missed 11 of 52 measured levels, and we allowed at most a fifth. With each missed one put at a band edge, it was off by 17% of the gap on average, and a guess of mid-gap by 24%. That leaves out 54 more, which it hadn't settled or hadn't been run for. Of the 33 in hosts other than Ge it missed 2, and was off by 9%, against that guess's 24%."}, "notes": ["Charges from +1 to −3 were calculated, in a supercell of 96 atoms whose images lie 10.6 Å apart. There, at one mean-value k-point, away from Γ, VASP relaxed 46 defect structures with PBEsol, and then, with r²SCAN, the best at each charge that the defect held. A relaxation stops, often at its first step in the second functional, once it is predicted to gain under 4 meV more in the first or 8 meV in the second, and that gain is counted. One that runs out of steps may have up to 50 meV left. The size correction (after Kumagai and Oba) uses a static permittivity of 22 to 28 by axis.", "Each charge's spin was chosen at a k-point that splits degenerate levels, and in PBEsol unless another came close there, so a higher one may be the true one. Only the nearest neighbours are listed, so longer bonds may be left out.", "Spin–orbit coupling is left out, though it is strong in the 5d shell of Au, so any level or spin that involves that shell is less sure.", "The remaining notes are on the crystal's structure and ground state.", "The gap in r²SCAN is typically 20 to 30% too narrow, by our tests."], "caution": "Some of these results are doubtful; see the notes after them.", "values": {"host_band_gap_eV": 5.51, "stable_charges": [1, 0, -1, -2, -3], "transition_levels": [{"charges": "+1/0", "above_valence_band_eV": 1.33, "below_conduction_band_eV": 4.18}, {"charges": "0/-1", "above_valence_band_eV": 1.45, "below_conduction_band_eV": 4.06}, {"charges": "-1/-2", "above_valence_band_eV": 2.89, "below_conduction_band_eV": 2.62}, {"charges": "-2/-3", "above_valence_band_eV": 3.3, "below_conduction_band_eV": 2.2}], "capture_of_a_carrier": {"charge_before": -2, "captures": "hole", "zero_phonon_line_eV": 2.89, "relaxation_energy_eV": 1.22, "mean_phonon_energy_meV": 62, "huang_rhys_factor": 19.8, "classical_barrier_to_nonradiative_capture_eV": 0.57, "emission_peak_if_radiative_eV": 1.67, "emission_width_at_300_K_eV": 0.71}}, "structure": {"cell": {"a": 5.287, "b": 5.073, "c": 5.098}, "sites": [["Zr", "4a", 0.0306, 0.2336, 0], ["O", "4a", 0.1342, 0.4323, 0.3582], ["O", "4a", 0.2294, 0.9637, 0.7512]], "relaxed_in": "r²SCAN", "starting_structure": "a calculated one from the Materials Project"}, "ground_state": {"method": "r²SCAN", "program": "our DFT code", "energy_above_hull_meV_per_atom": 17, "magnetic_order": "none"}, "notes_on_the_results": {"notes": ["VASP then relaxed the perfect cell and five of the defect's structures in HSE06, on the same lattice. The perfect cell's atoms moved by up to 0.02 Å, which gained 0.04 eV, and the defect's structures were given the same moves beforehand. The valence-band top is the perfect cell's highest level, moved by r²SCAN's step from its k-point to the true top. The gap of 5.51 eV is HSE06's by our DFT code on r²SCAN's structure, plus the 0.01 eV by which relaxing widened it at the cell's k-point.", "With r²SCAN, VASP also relaxed the states that are stable or nearly so in a larger supercell, of 192 atoms whose images lie 14.4 Å apart, and corrected them likewise. That changed their energies by +0.03 eV at +1, 0.00 eV at 0, −0.01 eV at −1, −0.05 eV at −2 and −0.05 eV at −3. HSE06 wasn't run in that cell, and its energies at those charges are given the same changes.", "As the Fermi level rises through the gap, the defect's charge goes from +1 to 0, then −1, then −2, then −3. (+1/0) lies 1.33 eV above the valence-band top and 4.18 eV below the conduction-band bottom. (0/−1) lies 1.45 eV above the valence-band top and 4.06 eV below the conduction-band bottom. (−1/−2) lies 2.89 eV above the valence-band top and 2.62 eV below the conduction-band bottom. (−2/−3) lies 3.30 eV above the valence-band top and 2.20 eV below the conduction-band bottom.", "Counting from the valence-band top, the study from r²SCAN's energies, in HSE06's gap of 5.50 eV on r²SCAN's structure, has (+1/0) at 1.41 eV; (0/−1) at 1.59 eV; (−1/−2) at 2.98 eV; (−2/−3) at 3.36 eV.", "At a charge of −1, it has 4 O at 1.98 to 2.06 Å, where Zr had 7 O at 2.04 to 2.29 Å (of which 3 O are now 2.61 to 2.82 Å away), and lies 0.3 Å off the site, and one O atom has moved 0.8 Å away from the defect's site. At a charge of −2, with one unpaired electron and 57% of the atoms' spin on one Au, it has 4 O at 2.08 to 2.23 Å, where Zr had 7 O at 2.04 to 2.29 Å (of which 3 O are now 2.61 to 2.79 Å away), and lies 0.3 Å off the site, and one O atom has moved 0.8 Å away from the defect's site. At a charge of 0, with one unpaired electron and 77% of the atoms' spin on one O and one Au, it has 5 O at 1.99 to 2.21 Å, where Zr had 7 O at 2.04 to 2.29 Å (of which 2 O are now 2.58 to 2.81 Å away), and lies 0.3 Å off the site. At a charge of −3, it has 3 O at 2.07 to 2.27 Å, where Zr had 7 O at 2.04 to 2.29 Å (of which 4 O are now 2.65 to 3.52 Å away), and lies 1.0 Å off the site, and one O atom has moved 0.8 Å away from the defect's site. At a charge of +1, it has 6 O at 1.97 to 2.04 Å, where Zr had 7 O at 2.04 to 2.29 Å (of which 1 O is now 2.97 Å away), and lies 0.3 Å off the site.", "The defect's own relaxation in HSE06 gained 0.04 eV at +1, 0.04 eV at 0, 0.02 eV at −1, 0.02 eV at −2 and 0.03 eV at −3.", "At a charge of −2 the defect can capture a hole from the valence-band top, which frees 2.89 eV. The atoms then move, by 2.0 amu^½ Å in mass-weighted distance, and give 1.22 eV to phonons, so the emission peaks at 1.67 eV. Of that relaxation, 0.30 eV is the correction for the cell's size, mostly for the ions' polarisation beyond it. The motion and its forces are only those within the cell. By the forces that set off that motion, the phonons' mean energy is 62 meV, and so the Huang–Rhys factor is 20. That makes the band 0.65 eV wide at half its height in the cold, and 0.71 eV at 300 K. The two states' parabolas cross 0.57 eV up, which is the classical barrier to capture without light. Any error in HSE06's gap passes into these energies. Stiff modes rule the phonons' mean energy, so the Huang–Rhys factor is a lower bound. This isn't the light of a transition within Au's own d or f shells, which wasn't calculated. In our one test, HSE06 put the emission of C in GaN 0.6 eV too low.", "At a charge of +1 at least one starting structure didn't settle, or rearranged the whole cell, and is left out. Where Au has a partly filled d or f shell, its levels are less sure, since its starting structures and spins come from semilocal functionals, and a hybrid too can misplace such a shell.", "The charge 0 is stable by only 0.06 eV, which is within this method's error, so it may not be stable at all. HSE06 often makes so wide a gap too narrow, by a few tenths of an eV or, in the widest, by over 2 eV, so levels may lie further from one edge or both than is given, and one just inside the true gap may be missed.", "The functionals r²SCAN and HSE06 agree that this defect can turn positive (a donor level) or negative (an acceptor level), and that it is stable at a charge of +1, 0, −1, −2 and −3. A level counts here however deep it is, and needn't dope the crystal. Of the levels that can be compared, (0/−1) differs most: r²SCAN and HSE06 put it 29% and 26% of the way up their gaps, and differ by 3% of the gap. These results aren't independent: the hybrid starts from r²SCAN's structures and spins and tries no other charge, and r²SCAN takes HSE06's band edges. The defect wasn't calculated in DD-RSH-CAM.", "Across a series of dopants on Zr's site in this crystal, r²SCAN, HSE06 and DD-RSH-CAM agree on the trend of the levels that all three give as values. Among 12 dopants, 24 pairs of those levels have the same charges and lie at least 5% of the gap apart in some functional, and all three put 24 of these pairs in the same order. That leaves out any level that one of them doesn't settle, on which they may agree less. On whether a dopant can turn positive, negative, both or neither anywhere in the gap, they agree for 9 of the 10 whose stable charges all three give.", "The remaining notes are on the crystal's structure and ground state.", "The crystal lies 17 meV per atom above another structure of this formula, a measured one (COD 2300296) in space group P2_1/c."]}, "run_times": {"this_property": ["Our DFT code, r²SCAN single point (12 atoms, 72 k-points): 4 s on 4 vCPUs (AMD EPYC).", "Our DFT code, HSE06 single point with band energies (12 atoms, 36 k-points, bands at 8 k-points): 55 s on 16 vCPUs (Intel Xeon).", "Our DFT code, r²SCAN single point with band energies (12 atoms, 128 k-points, bands at 4 k-points): 6 s on 4 vCPUs (AMD EPYC).", "Our DFT code, r²SCAN DFPT Γ-point phonons, permittivity and Born charges with their ground state (12 atoms, 72 k-points, further k-points of its own for the field's response): 13 s on 16 vCPUs (AMD EPYC).", "pydefect, finite-size charge corrections, 56 runs: 2 to 3 s each on 4 vCPUs (AMD EPYC), summing to 2.4 min.", "Its runs, timed or not, include those on the perfect crystal, and the semilocal search for the defect's structures."]}}